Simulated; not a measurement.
{"formula": "NiPdUO6", "space_group": "P4_2nm", "property": "electric field gradients and quadrupole couplings", "method": {"name": "r²SCAN+U (U = 2.4 eV on Ni and 1 eV on uranium)", "program": "our DFT code", "known_error": "In our tests on 74 crystals, none a known magnet or with a U, 83 quadrupole couplings lay typically 10% from the measured ones, but small ones can be far off, and in four salts with nearly degenerate d orbitals Fe's Mössbauer splittings were mostly 1.6 to 3 times too large."}, "notes": ["The gradients are for atoms at rest. Vzz is the tensor's principal value of largest size. A coupling is the size of eQVzz/h, for the isotope's tabulated quadrupole moment Q (Stone, IAEA, INDC(NDS)-0833, 2021). A site's number counts its element's sites in the structure's order.", "Spin–orbit coupling is left out, which can move the gradients at and beside U. In our tests it moved some heavy elements' by next to nothing, and Bi's in Bi₂Se₃ by over half.", "The gradient at Ni is less sure than the known error says. In our repeats of gradients over 0.3 × 10²¹ V/m² that passed our other checks, our DFT code's and VASP's sizes differed by over a quarter at 17 of 48 sites of Ni and 12 of 44 of Ir, against 4% of all others.", "The gradients are those of the magnetic state, whose order, uneven filling of the orbitals or slight distortion can give a site a gradient or an asymmetry that the structure's symmetry forbids. Where it makes a site's atoms differ, the largest is given. An NQR line leaves out the hyperfine field of that order, which would split it.", "The remaining notes are on the crystal's structure and ground state.", "In our tests on oxides of divalent Mn or Ni, the gap in r²SCAN with a U was mostly too narrow, by up to 1.8 eV.", "r²SCAN+U can choose the wrong magnetic order, or give one to a crystal that really has none."], "values": {"sites": {"Ni": {"Vzz_1e21_V_per_m2": 0.63, "asymmetry": 0.29, "isotope": "61Ni", "quadrupole_coupling_size_MHz": 2.47, "highest_NQR_line_MHz": 1.25}, "Pd": {"Vzz_1e21_V_per_m2": null}, "U": {"Vzz_1e21_V_per_m2": null}, "O1": {"Vzz_1e21_V_per_m2": 10.5, "asymmetry": 0.62, "Vzz_axis": "towards a neighbouring Pd", "isotope": "17O", "quadrupole_coupling_size_MHz": 6.52, "highest_NQR_line_MHz": 1.84}, "O2": {"Vzz_1e21_V_per_m2": 10.5, "asymmetry": 0.79, "Vzz_axis": "towards a neighbouring Pd", "isotope": "17O", "quadrupole_coupling_size_MHz": 6.48, "highest_NQR_line_MHz": 1.77}, "O3": {"Vzz_1e21_V_per_m2": 10.5, "asymmetry": 0.59, "Vzz_axis": "at right angles to c (towards a neighbouring Pd)", "isotope": "17O", "quadrupole_coupling_size_MHz": 6.52, "highest_NQR_line_MHz": 1.85}}}, "structure": {"cell": {"a": 4.744, "c": 9.408}, "sites": [["Ni", "2a", 0, 0, 0], ["Pd", "2a", 0, 0, 0.3345], ["U", "2a", 0, 0, 0.6688], ["O", "4c", 0.1871, 0.1871, 0.1709], ["O", "4c", 0.1947, 0.1947, 0.4985], ["O", "4c", 0.2016, 0.2016, 0.8351]], "relaxed_in": "r²SCAN+U (U = 2.4 eV on Ni and 1 eV on uranium)", "starting_structure": "a calculated one from the Alexandria database"}, "ground_state": {"method": "r²SCAN+U", "program": "our DFT code", "energy_above_hull_meV_per_atom": 20, "magnetic_order": "antiferromagnetic"}, "notes_on_the_results": {"notes": ["In 10²¹ V/m², Vzz comes out as +2.91 (asymmetry 0.75) at Pd. That isn't given as a value, since it's what is left of large parts that cancel, on which our codes have disagreed.", "In 10²¹ V/m², Vzz comes out as +34.7 (asymmetry 0.65) at U. That isn't given as a value, since the f shell may be partly filled, and this calculation can't be relied on for which of its orbitals are filled.", "By Löwdin's projections, O1's p orbital along the axis of Vzz holds 1.45 electrons, and the two across it 1.70 each on average; O2's p orbital along the axis of Vzz holds 1.46 electrons, and the two across it 1.67 each on average; O3's p orbital along the axis of Vzz holds 1.45 electrons, and the two across it 1.68 each on average. These counts move charge from anions to cations, so they compare only between sites with like neighbours, and to about 0.03 electron. In our tests such counts followed large changes of a gradient, but not always those of about 10%."]}, "run_times": {"this_property": ["Our DFT code, r²SCAN+U single point with electric field gradients (36 atoms, 96 k-points, spin-polarised): 3.0 min on 16 vCPUs (Intel Xeon).", "Our DFT code, r²SCAN+U single point (36 atoms, 96 k-points, spin-polarised): 2.4 min on 16 vCPUs (Intel Xeon).", "Together these used 87 vCPU-minutes."]}}